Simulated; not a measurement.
{"formula": "In3TaO7", "space_group": "P-1", "property": "phonon spectrum", "method": {"name": "harmonic phonons by finite displacements in r²SCAN", "program": "Our DFT code for the forces and phonopy 4.13 for the interpolation, with our own scripts for the force constants and sums", "known_error": "In our tests of r²SCAN, 11 of 136 crystals with a measured structure had an imaginary mode, and in 7 crystals whose lowest mode was at 20i to 73i cm⁻¹, VASP's lay within 9 cm⁻¹ of it."}, "notes": ["The force constants are from frozen waves at 8 distinct wavevectors, on a superlattice that is at least 12 Å across.", "The LO–TO splitting is from Born charges and ε∞ found by perturbation theory in our DFT code with r²SCAN.", "The zone's boundary is listed only where a wave doubles the cell.", "The dispersion's lines are in the reciprocal axes of the conventional cell, and run from Γ up to the wave that doubles the primitive cell. A point with * is interpolated, which is least sure for the lowest branches, and can make a real mode imaginary. At ζ = 0 the longitudinal modes have their shift for that direction.", "A negative frequency is an imaginary one.", "Wavevectors q are in the reciprocal axes of the conventional cell.", "The values leave out spin–orbit coupling.", "The remaining notes are on the crystal's structure and ground state.", "The gap of an oxide of Zn, Cd, In or tetravalent Sn in r²SCAN is often half the real one."], "caution": "Some of these results are doubtful; see the notes after them.", "values": {"has_imaginary_modes": true, "most_imaginary_frequency_cm-1": -101, "most_imaginary_at": "Γ", "highest_frequency_cm-1": 919, "optical_frequencies_at_gamma_cm-1": [-101, -37, 61, 78, 79, 90, 94, 97, 108, 115, 121, 122, 129, 134, 149, 152, 155, 174, 181, 188, 195, 203, 205, 209, 220, 234, 239, 243, 257, 260, 264, 283, 309, 324, 334, 338, 338, 342, 366, 372, 384, 392, 399, 418, 440, 445, 450, 465, 479, 494, 496, 548, 553, 580, 592, 625, 638, 661, 675, 699, 730, 808, 918], "frequencies_at_zone_boundary_cm-1": {"q = (0, 0, 1/2)": [-90, 14, 17, 49, 61, 68, 74, 76, 95, 99, 104, 108, 117, 118, 137, 144, 144, 145, 154, 176, 180, 184, 189, 193, 199, 201, 218, 224, 232, 236, 247, 262, 269, 275, 280, 291, 329, 339, 344, 345, 361, 384, 389, 390, 395, 404, 429, 445, 451, 457, 464, 473, 490, 509, 551, 583, 590, 595, 622, 634, 679, 706, 728, 742, 874, 876], "q = (0, 1/2, 1/2)": [-88, -36, 35, 63, 74, 79, 83, 84, 90, 95, 95, 97, 119, 123, 125, 143, 152, 154, 158, 162, 172, 179, 181, 196, 208, 213, 223, 230, 234, 239, 246, 250, 261, 261, 293, 300, 314, 327, 340, 352, 358, 378, 384, 396, 404, 411, 425, 431, 445, 453, 468, 470, 510, 513, 568, 582, 587, 623, 644, 673, 673, 704, 707, 724, 866, 873], "q = (0, 1/2, 0)": [-87, -71, 35, 53, 63, 70, 74, 85, 90, 99, 106, 110, 113, 115, 126, 136, 137, 145, 153, 173, 173, 177, 190, 202, 202, 213, 213, 219, 225, 255, 264, 269, 270, 279, 288, 292, 303, 311, 331, 333, 362, 378, 382, 399, 405, 412, 431, 439, 444, 456, 463, 488, 492, 521, 571, 574, 614, 622, 639, 651, 656, 680, 707, 754, 801, 916], "q = (1/2, 1/2, 1/2)": [-81, -36, -2, 40, 50, 80, 86, 93, 97, 104, 106, 113, 118, 122, 127, 129, 147, 149, 167, 173, 176, 182, 193, 195, 198, 211, 215, 222, 230, 247, 255, 262, 288, 291, 310, 313, 319, 319, 328, 341, 353, 368, 378, 390, 390, 405, 419, 422, 445, 452, 470, 476, 513, 520, 532, 547, 629, 652, 654, 666, 678, 688, 715, 724, 863, 872], "q = (1/2, 0, 0)": [-75, 29, 55, 57, 59, 78, 80, 88, 101, 104, 110, 114, 116, 122, 130, 143, 149, 149, 160, 173, 183, 186, 197, 204, 207, 209, 218, 229, 239, 242, 244, 262, 263, 265, 286, 305, 318, 327, 329, 356, 364, 367, 390, 393, 399, 402, 422, 445, 451, 452, 463, 477, 486, 516, 538, 568, 583, 615, 631, 661, 692, 692, 718, 725, 805, 919], "q = (1/2, 0, 1/2)": [-69, -50, 51, 56, 63, 82, 84, 93, 96, 101, 102, 105, 125, 127, 139, 143, 153, 154, 159, 161, 175, 183, 184, 191, 201, 215, 218, 223, 228, 229, 252, 263, 271, 274, 276, 310, 312, 331, 335, 350, 360, 380, 384, 395, 403, 404, 414, 447, 452, 457, 460, 469, 486, 515, 524, 558, 604, 617, 656, 661, 682, 701, 716, 738, 866, 875], "q = (1/2, 1/2, 0)": [-36, 20, 43, 50, 66, 70, 82, 85, 98, 99, 111, 112, 116, 122, 122, 129, 152, 152, 157, 161, 174, 182, 187, 201, 202, 210, 218, 234, 243, 253, 256, 265, 280, 281, 292, 302, 316, 326, 327, 342, 358, 360, 373, 381, 396, 412, 420, 425, 445, 447, 457, 501, 512, 519, 521, 571, 614, 635, 651, 670, 678, 679, 697, 746, 798, 916]}, "dispersion_cm-1": {"(ζ, 0, 0)": {"ζ = 0": [-55, 0, 0, 0, 57, 68, 79, 88, 90, 97, 99, 115, 121, 122, 126, 134, 144, 149, 155, 168, 181, 181, 191, 195, 205, 208, 217, 221, 234, 243, 244, 257, 260, 282, 309, 311, 331, 334, 338, 342, 349, 366, 372, 392, 399, 403, 440, 440, 445, 460, 465, 479, 496, 501, 552, 560, 592, 608, 638, 661, 675, 699, 706, 730, 808, 918], "ζ = 1/4*": [-56, 31, 35, 50, 60, 70, 76, 85, 94, 98, 102, 108, 115, 127, 131, 143, 145, 150, 167, 171, 172, 180, 193, 198, 207, 212, 220, 222, 235, 242, 250, 253, 261, 277, 299, 307, 315, 331, 340, 348, 364, 369, 370, 387, 397, 412, 427, 441, 450, 458, 467, 478, 488, 511, 549, 563, 591, 598, 641, 661, 681, 698, 711, 728, 807, 918], "ζ = 1/2": [-75, 29, 55, 57, 59, 78, 80, 88, 101, 104, 110, 114, 116, 122, 130, 143, 149, 149, 160, 173, 183, 186, 197, 204, 207, 209, 218, 229, 239, 242, 244, 262, 263, 265, 286, 305, 318, 327, 329, 356, 364, 367, 390, 393, 399, 402, 422, 445, 451, 452, 463, 477, 486, 516, 538, 568, 583, 615, 631, 661, 692, 692, 718, 725, 805, 919]}, "(0, ζ, 0)": {"ζ = 0": [-101, -26, 0, 0, 0, 65, 79, 79, 90, 97, 98, 108, 116, 122, 127, 134, 136, 149, 155, 166, 176, 181, 195, 196, 205, 207, 215, 224, 234, 242, 243, 259, 260, 271, 284, 309, 334, 334, 338, 340, 364, 372, 383, 392, 394, 399, 440, 445, 450, 465, 478, 479, 494, 496, 553, 573, 592, 618, 634, 638, 663, 699, 727, 730, 808, 918], "ζ = 1/4*": [-92, -56, 34, 35, 60, 71, 78, 87, 94, 96, 99, 110, 113, 115, 121, 129, 141, 148, 161, 165, 169, 179, 190, 191, 201, 213, 221, 226, 230, 246, 250, 261, 267, 278, 292, 304, 315, 319, 335, 341, 353, 373, 388, 397, 399, 404, 435, 445, 447, 462, 470, 480, 494, 512, 568, 574, 594, 620, 634, 644, 662, 691, 715, 745, 805, 917], "ζ = 1/2": [-87, -71, 35, 53, 63, 70, 74, 85, 90, 99, 106, 110, 113, 115, 126, 136, 137, 145, 153, 173, 173, 177, 190, 202, 202, 213, 213, 219, 225, 255, 264, 269, 270, 279, 288, 292, 303, 311, 331, 333, 362, 378, 382, 399, 405, 412, 431, 439, 444, 456, 463, 488, 492, 521, 571, 574, 614, 622, 639, 651, 656, 680, 707, 754, 801, 916]}, "(0, 0, ζ)": {"ζ = 0": [-99, -36, 0, 0, 0, 61, 79, 87, 90, 95, 97, 114, 117, 122, 123, 134, 138, 149, 154, 155, 176, 181, 192, 195, 205, 209, 220, 234, 238, 243, 244, 260, 262, 279, 309, 313, 325, 334, 338, 342, 365, 372, 383, 392, 399, 407, 427, 440, 445, 462, 465, 479, 496, 503, 548, 578, 592, 598, 625, 638, 673, 699, 730, 754, 808, 918], "ζ = 1/4*": [-94, -26, 22, 40, 53, 68, 70, 85, 87, 92, 101, 107, 113, 121, 129, 142, 146, 150, 156, 161, 179, 181, 188, 195, 198, 211, 218, 231, 237, 241, 249, 254, 260, 273, 299, 305, 326, 332, 342, 353, 362, 373, 388, 391, 395, 407, 428, 441, 447, 462, 465, 475, 493, 506, 549, 580, 589, 598, 623, 636, 677, 703, 728, 748, 832, 908], "ζ = 1/2": [-90, 14, 17, 49, 61, 68, 74, 76, 95, 99, 104, 108, 117, 118, 137, 144, 144, 145, 154, 176, 180, 184, 189, 193, 199, 201, 218, 224, 232, 236, 247, 262, 269, 275, 280, 291, 329, 339, 344, 345, 361, 384, 389, 390, 395, 404, 429, 445, 451, 457, 464, 473, 490, 509, 551, 583, 590, 595, 622, 634, 679, 706, 728, 742, 874, 876]}}, "density_of_states": {"bin_width_cm-1": 50, "percent_of_modes": [2, 10, 11, 10, 9, 7, 7, 7, 7, 6, 3, 3, 4, 4, 3, 0, 1, 1, 1], "percent_imaginary": 2.6}, "mean_frequency_cm-1": null, "zero_point_energy_meV_per_atom": null, "vibrational_entropy_J_per_K_mol_atoms": null, "isochoric_heat_capacity_J_per_K_mol_atoms": null}, "structure": {"cell": {"a": 6.223, "b": 6.208, "c": 7.402, "alpha": 89.04, "beta": 73.77, "gamma": 81.52}, "sites": [["In", "2i", 0.0059, 0.536, 0.2541], ["In", "2i", 0.4524, 0.2628, 0.8995], ["In", "2i", 0.468, 0.2737, 0.3813], ["Ta", "1a", 0, 0, 0], ["Ta", "1b", 0, 0, 0.5], ["O", "2i", 0.0533, 0.9033, 0.2358], ["O", "2i", 0.0576, 0.2922, 0.0301], ["O", "2i", 0.0913, 0.2907, 0.4412], ["O", "2i", 0.3195, 0.901, 0.4732], ["O", "2i", 0.3409, 0.4368, 0.6693], ["O", "2i", 0.3558, 0.4787, 0.1609], ["O", "2i", 0.3571, 0.933, 0.8883]], "relaxed_in": "r²SCAN", "starting_structure": "a calculated one from the Alexandria database"}, "ground_state": {"method": "r²SCAN", "program": "our DFT code", "energy_above_hull_meV_per_atom": 99, "magnetic_order": "none"}, "notes_on_the_results": {"notes": ["There are imaginary modes at 8 of the 8 wavevectors that were calculated. The lowest calculated mode is 101i cm⁻¹ at Γ. It has 49% of its kinetic energy on O and 41% on Ta. O moves furthest. So the crystal would distort at 0 K, unless zero-point motion prevents it. Heat can make such a structure stable, which harmonic phonons can't show.", "The optical frequencies at Γ are without the shift of the longitudinal modes, which takes none above the highest.", "The sums over the modes don't count as values, since they need every mode to be real. With every imaginary mode, which is 2.6% of all, taken as a real one of the same size, the sums over the zone give a mean frequency of 322 cm⁻¹, a zero-point energy of 60.0 meV per atom, and at 298 K an entropy of 23.7 and a heat capacity of 19.8 J/(K·mol of atoms). The lowest gap in the spectrum runs from 762 to 798 cm⁻¹.", "The remaining notes are on the crystal's structure and ground state.", "Learned potentials relaxed some other structures of this formula and put them higher, and DFT didn't calculate them, so one may still be lower."]}, "run_times": {"this_property": ["Our DFT code, r²SCAN single point, 313 runs: from 8 s (22 atoms, 128 k-points) to 95 s (44 atoms, 64 k-points) on 16 vCPUs, summing to 3.5 h.", "Our DFT code, r²SCAN DFPT permittivity and Born charges with their ground state (22 atoms, 72 k-points, further k-points of its own for the field's response): 83 s on 16 vCPUs (AMD EPYC).", "phonopy, phonon spectrum and thermal properties from given force constants (22 atoms): 10 s on 4 vCPUs (AMD EPYC).", "phonopy, phonon density of states from given force constants (22 atoms): 4 s on 4 vCPUs (AMD EPYC).", "phonopy, phonon dispersion from given force constants (22 atoms): 2 s on 4 vCPUs (AMD EPYC).", "Together these used 56 vCPU-hours."]}}